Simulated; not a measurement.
{"series": "surface segregation, as the cover changes (dopant: N; crystal: Si; face: (110))", "what_changes": "the cover", "about": "These values are gathered from the members' own records, and the series may have further members that aren't given here. A pair of members is compared in the methods that have both. The methods disagree on it if two put it in opposite orders, each by more than any stated margin, and it's otherwise too close to tell if one is within that margin. Signs are counted likewise. A percentage is null where the mean size is within the margin. Agreement between methods doesn't show that they're right.", "quantities": [{"quantity": "the segregation energy from a deep layer to the lowest site in the second outermost layer of the atoms that it replaces, with any cover left in place, in eV", "methods_and_checks": ["Plane-wave PAW DFT on slabs in the DFT code, with no zero-point terms. The structures were relaxed with r²SCAN+rVV10, and any other method is a single point on those. This sort of step missed our check against measurements. Against 6 measured segregation enthalpies on Si(001) and Ge(001), r²SCAN+rVV10 was off by 0.29 eV on average (53% of their mean size), and too low in 4. On the same structures the error was 0.30 eV (53%) in HSE06-D3(BJ), 0.26 eV (47%) in rev-vdW-DF2, 0.28 eV (51%) in RPBE. Of 9 differences over 0.3 eV between those cases, r²SCAN+rVV10 had the right sign in 8, and was off by 0.39 eV (72%) on average. The references are all one laboratory's, from growth that may not have reached equilibrium, and no compound was checked. RPBE has no dispersion term, so can put a state that dispersion binds, as it does a large adsorbed molecule, far too high. The methods' agreement is therefore also counted without it. "], "members": [{"member": "Cl", "note": "Its own record lists a doubt. The program warned of one of its states in HSE06-D3(BJ).", "r²SCAN+rVV10": -0.74, "HSE06-D3(BJ)": -0.71, "rev-vdW-DF2": -0.8, "RPBE": -0.61}, {"member": "H", "note": "Its own record lists a doubt.", "r²SCAN+rVV10": -0.41, "HSE06-D3(BJ)": -0.43, "rev-vdW-DF2": -0.45, "RPBE": -0.32}], "agreement": {"margin": 0.03, "all methods but RPBE": {"on_each_member's_sign": {"agree": 2, "disagree": 0}, "on_each_pair's_order": {"agree": 1, "disagree": 0}}, "all methods": {"on_each_member's_sign": {"agree": 2, "disagree": 0}, "on_each_pair's_order": {"agree": 1, "disagree": 0}}, "HSE06-D3(BJ) against r²SCAN+rVV10": {"on_each_member's_sign": {"agree": 2, "disagree": 0}, "on_each_pair's_order": {"agree": 1, "disagree": 0}, "mean_difference": 0.005, "mean_absolute_difference_as_percent_of_the_mean_size": 4.3, "mean_absolute_difference_in_changes_between_members_as_percent_of_their_mean_size": 15.2}, "rev-vdW-DF2 against r²SCAN+rVV10": {"on_each_member's_sign": {"agree": 2, "disagree": 0}, "on_each_pair's_order": {"agree": 1, "disagree": 0}, "mean_difference": -0.05, "mean_absolute_difference_as_percent_of_the_mean_size": 8.7, "mean_absolute_difference_in_changes_between_members_as_percent_of_their_mean_size": 6.1}, "RPBE against r²SCAN+rVV10": {"on_each_member's_sign": {"agree": 2, "disagree": 0}, "on_each_pair's_order": {"agree": 1, "disagree": 0}, "mean_difference": 0.11, "mean_absolute_difference_as_percent_of_the_mean_size": 19.1, "mean_absolute_difference_in_changes_between_members_as_percent_of_their_mean_size": 12.1}}}, {"quantity": "the segregation energy from a deep layer to a bare top site, whose covering atom goes to the gas as half a molecule, in eV", "methods_and_checks": ["Plane-wave PAW DFT on slabs in the DFT code, with no zero-point terms. The structures were relaxed with r²SCAN+rVV10, and any other method is a single point on those. This sort of step missed our check against measurements. Against 6 measured segregation enthalpies on Si(001) and Ge(001), r²SCAN+rVV10 was off by 0.29 eV on average (53% of their mean size), and too low in 4. On the same structures the error was 0.30 eV (53%) in HSE06-D3(BJ), 0.26 eV (47%) in rev-vdW-DF2, 0.28 eV (51%) in RPBE. Of 9 differences over 0.3 eV between those cases, r²SCAN+rVV10 had the right sign in 8, and was off by 0.39 eV (72%) on average. The references are all one laboratory's, from growth that may not have reached equilibrium, and no compound was checked. RPBE has no dispersion term, so can put a state that dispersion binds, as it does a large adsorbed molecule, far too high. The methods' agreement is therefore also counted without it. "], "members": [{"member": "Cl", "note": "Its own record lists a doubt.", "r²SCAN+rVV10": -1.17, "HSE06-D3(BJ)": -1.25, "rev-vdW-DF2": -1.2, "RPBE": -1.83}, {"member": "H", "note": "Its own record lists a doubt.", "r²SCAN+rVV10": -1.97, "HSE06-D3(BJ)": -2.07, "rev-vdW-DF2": -1.88, "RPBE": -1.97}], "agreement": {"margin": 0.03, "all methods but RPBE": {"on_each_member's_sign": {"agree": 2, "disagree": 0}, "on_each_pair's_order": {"agree": 1, "disagree": 0}}, "all methods": {"on_each_member's_sign": {"agree": 2, "disagree": 0}, "on_each_pair's_order": {"agree": 1, "disagree": 0}}, "HSE06-D3(BJ) against r²SCAN+rVV10": {"on_each_member's_sign": {"agree": 2, "disagree": 0}, "on_each_pair's_order": {"agree": 1, "disagree": 0}, "mean_difference": -0.09, "mean_absolute_difference_as_percent_of_the_mean_size": 5.7, "mean_absolute_difference_in_changes_between_members_as_percent_of_their_mean_size": 2.5}, "rev-vdW-DF2 against r²SCAN+rVV10": {"on_each_member's_sign": {"agree": 2, "disagree": 0}, "on_each_pair's_order": {"agree": 1, "disagree": 0}, "mean_difference": 0.03, "mean_absolute_difference_as_percent_of_the_mean_size": 3.8, "mean_absolute_difference_in_changes_between_members_as_percent_of_their_mean_size": 15.0}, "RPBE against r²SCAN+rVV10": {"on_each_member's_sign": {"agree": 2, "disagree": 0}, "on_each_pair's_order": {"agree": 1, "disagree": 0}, "mean_difference": -0.33, "mean_absolute_difference_as_percent_of_the_mean_size": 21.0, "mean_absolute_difference_in_changes_between_members_as_percent_of_their_mean_size": 82.5}}}]}